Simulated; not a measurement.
{"title": "BCl* → B* + Cl*, bridging neighbouring atoms of two dimers in one row (Si and Si) on Si₀.₅Ge₀.₅(001)-2×1, strained to the lattice of Si (−2.0%)", "sort": "decomposition of an adsorbed fragment", "process": "epitaxy on Si₀.₅Ge₀.₅ from the vapour, or its doping, pretreatment or contamination", "equation": "BCl* → B* + Cl*", "surface": "Si₀.₅Ge₀.₅(001)-2×1, strained to the lattice of Si (−2.0%): rows of dimers, eight to a cell. It is clean but for the reacting site. The site is neighbouring atoms of two dimers in one row (Si and Si), which the group bridges. In the equation, * marks a group on the surface.", "series": [{"series": "decomposition of an adsorbed fragment, as the reaction changes (crystal: Si₀.₅Ge₀.₅; face: (001)-2×1; cover of the other sites: none; strain: that of growth on Si; bridging neighbouring atoms of two dimers in one row (Si and Si))", "what_changes": "the reaction", "here": "BCl* → B* + Cl*"}, {"series": "decomposition of an adsorbed fragment, as the crystal changes (reaction: BCl* → B* + Cl*; face: (001)-2×1; cover of the other sites: none; strain: that of growth on Si; bridging neighbouring atoms of two dimers in one row (Si and Si))", "what_changes": "the crystal", "here": "Si₀.₅Ge₀.₅"}, {"series": "decomposition of an adsorbed fragment, as the site changes (reaction: BCl* → B* + Cl*; crystal: Si₀.₅Ge₀.₅; face: (001)-2×1; cover of the other sites: none; strain: that of growth on Si)", "what_changes": "the site", "here": "bridging neighbouring atoms of two dimers in one row (Si and Si)"}], "method": {"slab": "The slab has 7 atomic layers, and was built, before its strain, at the weighted mean of the r²SCAN+rVV10 lattice constants of Si and Ge. Its atoms are in one fixed random arrangement, apart from the site's, and other arrangements would give other values. Its lowest two layers are held, as is the underside's ending of H. The top's reconstruction and cover were chosen, and weren't tested against others. For this record DFT relaxed all but the 64 held atoms of the slab's 146 (BGe₅₆Si₅₆H₃₂Cl), in a periodic cell of 15.37 by 15.37 Å at 90° (2.36 nm²) that is 25 Å high.", "dft": "Plane-wave PAW DFT in our DFT code, with a cutoff of 510 eV (around which the plane waves fade out), the single k-point (0.25, 0.25), Gaussian smearing of 0.02 eV and a dipole correction. Structures were converged on r²SCAN+rVV10's own forces, to 0.03 eV/Å unless a doubt says otherwise, by our optimiser, in which a learned potential only chooses the next point. Each energy is then a single point with a search for lower electronic states, magnetic ones included. The values in HSE06-D3(BJ), rev-vdW-DF2 and RPBE are such single points on r²SCAN+rVV10's structures, and not those methods' own minima or saddles. RPBE has no dispersion term, so can put a state that dispersion binds, as it does a large adsorbed molecule, far too high.", "search": "Paths were searched with the potential PET-MAD (PET-MAD-S 1.6, learned from r²SCAN without spin), with D3(BJ) added. From 4 choices of reacting atoms it relaxed 95 poses with the bonds half made, tried to climb from 13 of them to saddles, and drove the bonds from 10 other starts, and found 14 paths, repeats included. The choices were of these sorts: the group's Cl moves to a surface Ge atom that is bonded to its site; the group's Cl moves to a surface Ge atom that is three or more bonds from its site; the group's Cl moves to a surface Si atom that is three or more bonds from its site. 3 of the lowest paths were then tried in DFT. The record gives one that runs downhill from the gas if there is one, and otherwise the lowest, preferring those without side reactions. Each saddle has a negative curvature in DFT, and was followed down on both sides. A lower path, or another reaction altogether, may exist.", "zero_point_terms": "They are harmonic, from the vibrations of 8 atoms at and around the reacting bonds, with all the others held. Each is for r²SCAN+rVV10's own states, and needn't suit a method whose value is between others.", "warnings": "The optimiser's points go through the program's interface for dynamics, which can warn of a trajectory's energy whenever the search jumps to an unrelated structure. A real change of electronic state at a given structure shows against its single point, and is then listed as a doubt."}, "known_errors": ["This sort of step missed our check against measurements. Against a barrier that we estimated from the measured lifetime of SiH₃ on Si(001) and an assumed prefactor, with zero-point terms added and the lowest of our mechanisms, r²SCAN+rVV10 was 0.34 eV too low (36% of its size). On the same structures the error was 0.34 eV (37%) in HSE06-D3(BJ), 0.53 eV (56%) in rev-vdW-DF2, 0.40 eV (43%) in RPBE.", "In 94 random steps of this kind, a second search with two to four times the tries found a path more than 0.1 eV lower, or one with no barrier, in 6, where barriers averaged 1.0 eV. Six slower ones hadn't ended, and neither search can find a mechanism that wasn't among its routes.", "On our structures, mostly of non-metals, VASP's single points repeated 133 of r²SCAN+rVV10's barriers to 0.008 eV on average (1% of their mean size), and 159 reaction energies to 0.012 eV (1%). A finer k-mesh moved such values by under 0.01 eV on average (under 1%), and by 0.17 eV at most.", "Energies are electronic ones, extrapolated to no smearing, with no zero-point, thermal or entropy terms and no spin–orbit coupling. They hold for this slab and coverage, and the slab's size wasn't varied for this case."], "doubts": ["Some of these results are doubtful; see the notes after them."], "reacting_bonds": {"site_and_mechanism": "the group's Cl moves to a surface Ge atom that is bonded to its site", "bonds_to_form": ["Cl146–Ge12"], "bonds_to_break": ["B145–Cl146"]}, "outcome": "One saddle was found on the path.", "values": [{"quantity": "barrier", "definition": "The energy of the saddle less that of the surface before the step.", "eV": {"r²SCAN+rVV10": 1.39, "HSE06-D3(BJ)": 1.51, "rev-vdW-DF2": 1.32, "RPBE": 1.29}, "agreement": "The slab's 3 methods with dispersion span 0.19 eV, or 14% of r²SCAN+rVV10's value.", "zero_point_term_to_add_eV": {"r²SCAN+rVV10": -0.03}}, {"quantity": "reverse barrier", "definition": "The energy of the saddle less that of the path's end.", "eV": {"r²SCAN+rVV10": 0.98, "HSE06-D3(BJ)": 0.94, "rev-vdW-DF2": 0.84, "RPBE": 0.92}, "agreement": "The slab's 3 methods with dispersion span 0.14 eV, or 14% of r²SCAN+rVV10's value.", "zero_point_term_to_add_eV": {"r²SCAN+rVV10": -0.02}}, {"quantity": "reaction energy", "definition": "The energy of the path's end less that of the surface before the step. It's negative where the step releases energy. The product is the minimum in which this path ends, and may not be the lowest.", "eV": {"r²SCAN+rVV10": 0.41, "HSE06-D3(BJ)": 0.58, "rev-vdW-DF2": 0.48, "RPBE": 0.37}, "agreement": "The slab's 3 methods with dispersion agree on the sign, and span 0.17 eV, or 41% of r²SCAN+rVV10's value. RPBE, without dispersion, has the same sign as r²SCAN+rVV10.", "zero_point_term_to_add_eV": {"r²SCAN+rVV10": -0.01}}, {"quantity": "reaction energy to the lowest product found", "definition": "The same equation's energy, to the lowest product of a separate search over sites and conformers, which a learned potential proposed and DFT relaxed. No path to that product was calculated. This case's series take this value. Its route or site, before it relaxed: the group's Cl moves to a surface Si atom that is three or more bonds from its site. In it Si10 is bonded to Cl146, Si26, Ge22 and Si9; B145 is bonded to Si15, Si11 and Si27; Cl146 is bonded to Si10.", "eV": {"r²SCAN+rVV10": 0.21, "HSE06-D3(BJ)": 0.46, "rev-vdW-DF2": 0.48, "RPBE": 0.36}, "agreement": "The slab's 3 methods with dispersion agree on the sign, and span 0.27 eV, or 129% of r²SCAN+rVV10's value. RPBE, without dispersion, has the same sign as r²SCAN+rVV10."}], "rate_constants": {"about": "log₁₀ of rates in s⁻¹ over one saddle at one site, by harmonic transition-state theory. Each takes its method's energies, and r²SCAN+rVV10's quantum vibrations of the atoms that the zero-point terms cover, with those under 50 cm⁻¹ raised to that. The spread is that of the methods with dispersion. It isn't the whole error, since tunnelling, other paths, anharmonic motion and the other atoms' entropy are left out. None is given where a barrier is too low for the theory, or from a molecule that the method binds by under 3kT. They haven't been checked against measurements, and aren't rates of growth or etching.", "tables": [{"of": "From the surface before the step over the saddle.", "rates": [{"celsius": 400, "log10_per_second": {"r²SCAN+rVV10": 2.5, "HSE06-D3(BJ)": 1.5, "rev-vdW-DF2": 3.0, "RPBE": 3.2}, "spread_in_decades": 1.5}, {"celsius": 600, "log10_per_second": {"r²SCAN+rVV10": 4.8, "HSE06-D3(BJ)": 4.1, "rev-vdW-DF2": 5.2, "RPBE": 5.4}, "spread_in_decades": 1.1}, {"celsius": 800, "log10_per_second": {"r²SCAN+rVV10": 6.3, "HSE06-D3(BJ)": 5.7, "rev-vdW-DF2": 6.6, "RPBE": 6.8}, "spread_in_decades": 0.9}, {"celsius": 1000, "log10_per_second": {"r²SCAN+rVV10": 7.3, "HSE06-D3(BJ)": 6.8, "rev-vdW-DF2": 7.6, "RPBE": 7.7}, "spread_in_decades": 0.8}]}, {"of": "Backwards from the path's end over the saddle.", "rates": [{"celsius": 400, "log10_per_second": {"r²SCAN+rVV10": 5.2, "HSE06-D3(BJ)": 5.5, "rev-vdW-DF2": 6.2, "RPBE": 5.6}, "spread_in_decades": 1.0}, {"celsius": 600, "log10_per_second": {"r²SCAN+rVV10": 6.9, "HSE06-D3(BJ)": 7.1, "rev-vdW-DF2": 7.7, "RPBE": 7.2}, "spread_in_decades": 0.8}, {"celsius": 800, "log10_per_second": {"r²SCAN+rVV10": 7.9, "HSE06-D3(BJ)": 8.1, "rev-vdW-DF2": 8.6, "RPBE": 8.2}, "spread_in_decades": 0.7}, {"celsius": 1000, "log10_per_second": {"r²SCAN+rVV10": 8.6, "HSE06-D3(BJ)": 8.8, "rev-vdW-DF2": 9.2, "RPBE": 8.9}, "spread_in_decades": 0.6}]}]}, "notes": ["Some of this surface's bare mixed dimers have Si up, as a row's tilts were started alternating. ", "HSE06-D3(BJ)'s values are less sure, since the program warned of the surface before the step, the path's start, the saddle and the path's end (dispersion reference change)."], "states": {"about": "All of these are r²SCAN+rVV10's, unless a key names another method. An atom's number is its place in the cell, and a bonded neighbour is any atom within about 1.3 times the sum of the covalent radii, which at a saddle can be a mere contact. Energies count from the surface before the step, with any arriving gas far away. An imaginary wavenumber is from DFT's curvature along a direction that the optimiser's model gave, so its size is a lower limit. Bader's charges are left out where their basins were doubtful, and on a slab with covalent bonds between like atoms, where their signs can mislead. Löwdin's are on another scale, and are too positive by the electrons that their orbitals miss, as their mean shows. A slab's gap and edges are those of the whole thin slab at its k-points, surface states and underside included, so they aren't the material's own. Those points omit Γ, so they can overstate even the slab's gap, and serve only to compare states. The dipole is the whole cell's, and is positive where its positive end is on top.", "in_order": [{"state": "the surface before the step", "is": "a minimum", "energy_eV": 0.0, "lengths_Å": {"Cl146–Ge12": 5.46, "B145–Cl146": 1.78}, "bonded_neighbours_Å": {"Ge12": "Ge24 2.38, Ge28 2.39, Si11 2.39", "B145": "Cl146 1.78, Si15 2.01, Si11 2.04, Si27 2.30", "Cl146": "B145 1.78"}, "loewdin_charges_e": {"Ge12": 0.18, "B145": -0.31, "Cl146": -0.01, "mean of all atoms": 0.04}, "gap_eV": {"r²SCAN+rVV10": 0.75, "HSE06-D3(BJ)": 1.12}, "band_edges_from_the_vacuum_eV": {"r²SCAN+rVV10": {"highest_filled": -5.25, "lowest_empty": -4.5}, "HSE06-D3(BJ)": {"highest_filled": -5.38, "lowest_empty": -4.26}}, "dipole_e_Å": -0.28}, {"state": "the path's start", "is": "a minimum", "energy_eV": 0.0, "lengths_Å": {"Cl146–Ge12": 5.46, "B145–Cl146": 1.78}, "bonded_neighbours_Å": {"Ge12": "Ge24 2.38, Ge28 2.39, Si11 2.39", "B145": "Cl146 1.78, Si15 2.01, Si11 2.04, Si27 2.30", "Cl146": "B145 1.78"}, "loewdin_charges_e": {"Ge12": 0.18, "B145": -0.31, "Cl146": -0.01, "mean of all atoms": 0.04}, "gap_eV": {"r²SCAN+rVV10": 0.75, "HSE06-D3(BJ)": 1.12}, "dipole_e_Å": -0.28}, {"state": "the saddle", "is": "a saddle", "energy_eV": 1.39, "lengths_Å": {"Cl146–Ge12": 2.41, "B145–Cl146": 2.32}, "angles_deg": {"B145–Cl146–Ge12": 77}, "imaginary_wavenumber_per_cm": 253, "bonded_neighbours_Å": {"Ge12": "Cl146 2.41, Si11 2.42, Ge28 2.43, Ge24 2.47", "B145": "Si11 1.99, Si15 2.00, Cl146 2.32", "Cl146": "B145 2.32, Ge12 2.41"}, "loewdin_charges_e": {"Ge12": 0.26, "B145": -0.21, "Cl146": -0.13, "mean of all atoms": 0.04}, "gap_eV": {"r²SCAN+rVV10": 0.75, "HSE06-D3(BJ)": 1.12}, "dipole_e_Å": -0.31}, {"state": "the path's end", "is": "a minimum", "energy_eV": 0.41, "lengths_Å": {"Cl146–Ge12": 2.19, "B145–Cl146": 4.33}, "bonded_neighbours_Å": {"Ge12": "Cl146 2.19, Ge28 2.42, Ge24 2.43, Si11 2.47", "B145": "Si15 1.91, Si11 1.94, Si27 2.13", "Cl146": "Ge12 2.19"}, "loewdin_charges_e": {"Ge12": 0.31, "B145": -0.34, "Cl146": -0.25, "mean of all atoms": 0.04}, "gap_eV": {"r²SCAN+rVV10": 0.72, "HSE06-D3(BJ)": 1.07}, "dipole_e_Å": -0.45}]}, "structures": {"about": "Positions in Å of the reacting groups and the atoms that hold them, with the vacuum along +z. The slab is periodic in its plane, so two bonded atoms may be printed a cell apart. The minima and saddles are r²SCAN+rVV10's.", "the path's start": "Si11 8.46 7.96 15.36; Ge12 10.78 7.73 14.84; Si15 8.60 11.33 15.29; Ge24 11.51 5.56 14.19; Si27 7.87 9.64 13.76; Ge28 11.53 9.80 13.92; B145 7.67 9.71 16.05; Cl146 6.00 9.65 16.67", "the saddle": "Si11 8.28 7.87 15.09; Ge12 10.70 7.86 15.10; Si15 8.65 11.28 15.34; Ge24 11.45 5.66 14.25; Si27 7.88 9.68 13.74; Ge28 11.49 9.84 13.94; B145 8.50 9.49 16.22; Cl146 10.42 8.77 17.30", "the path's end": "Si11 8.47 7.92 15.31; Ge12 10.94 7.78 15.22; Si15 8.50 11.44 15.26; Ge24 11.45 5.65 14.16; Si27 7.91 9.65 13.75; Ge28 11.51 9.80 14.01; B145 7.98 9.71 15.88; Cl146 11.66 7.90 17.28"}, "notes_on_the_results": {"doubts": ["A further relaxation, which began with an unpaired electron on each lone dangling bond, lowered the lowest product by 0.32 eV in r²SCAN+rVV10, and the values use that form. The way to it wasn't calculated, and any other state with two such bonds may be too high by about as much.", "The search met a form of the surface 0.17 eV below the one that it began from, and energies count from the lower. A state that doesn't share that form may be too high by about as much.", "The program warned of the lowest product in HSE06-D3(BJ) (dispersion reference change)."]}, "run_times": ["relaxations with the learned potential PET-MAD and D3(BJ) (146 atoms): 77 s on 8 vCPUs (AMD EPYC).", "r²SCAN+rVV10 relaxation in our DFT code, with the learned potential PET-MAD choosing the steps, 9 runs (146 to 149 atoms): 90 to 890 s each on 16 vCPUs (AMD EPYC, Intel Xeon).", "r²SCAN+rVV10 single point in our DFT code, with a search for lower electronic states, 10 runs (146 atoms): 222 to 764 s each on 16 vCPUs (AMD EPYC, AMD EPYC 9755, Intel Xeon).", "search for the step's paths with the learned potential PET-MAD and D3(BJ) (146 atoms): 1,419 s on 16 vCPUs (AMD EPYC).", "r²SCAN+rVV10 search for saddles and their ends in our DFT code, with the learned potential PET-MAD choosing the steps (146 atoms): 1,406 s on 16 vCPUs (AMD EPYC).", "rev-vdW-DF2 single point in our DFT code, with a search for lower electronic states, 2 runs (146 atoms): 239 to 384 s each on 16 vCPUs (AMD EPYC, AMD EPYC 9755).", "RPBE single point in our DFT code, with a search for lower electronic states, 2 runs (146 atoms): 155 to 261 s each on 16 vCPUs (AMD EPYC).", "HSE06-D3(BJ) single point in our DFT code, with a search for lower electronic states (146 atoms): 820 s on 32 vCPUs (AMD EPYC 9755).", "rev-vdW-DF2 single points on 3 structures in our DFT code, with a search for lower electronic states (146 atoms): 460 s on 16 vCPUs (AMD EPYC).", "RPBE single points on 3 structures in our DFT code, with a search for lower electronic states (146 atoms): 301 s on 16 vCPUs (AMD EPYC).", "HSE06-D3(BJ) single points on 3 structures in our DFT code, with a search for lower electronic states (146 atoms): 2,960 s on 16 vCPUs (AMD EPYC).", "r²SCAN+rVV10 force constants by finite differences in our DFT code, 4 runs (146 atoms): 1,597 to 3,279 s each on 16 vCPUs (AMD EPYC, AMD EPYC 9755, Intel Xeon).", "search for the lowest product with the learned potential PET-MAD and D3(BJ) (146 atoms): 463 s on 16 vCPUs (AMD EPYC).", "HSE06-D3(BJ) single point in our DFT code, with a search for lower electronic states (146 atoms): 41 s on one H100."]}